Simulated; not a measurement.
{"formula": "CaGeS2", "space_group": "Pmc2_1", "property": "spin–orbit splittings at the band edges", "method": {"name": "r²SCAN with spin–orbit coupling", "program": "dft", "known_error": "In our tests on 11 semiconductors with no atom heavier than tellurium, r²SCAN's split-off energies were typically 5% under the measured ones (in Carrier and Wei, arXiv:cond-mat/0403409), while its gaps are usually too narrow, and its spin splittings have had only one test against measurement (Sakano et al., arXiv:1205.3005)."}, "notes": ["The bands, and so the gap, were made self-consistent with spin–orbit coupling, with no atom moved.", "Coordinates of k are in the reciprocal axes of the conventional cell."], "structure": {"cell": {"a": 3.929, "b": 3.971, "c": 10.846}, "sites": [["Ca", "2a", 0, 0.1901, 0], ["Ge", "2b", 0.5, 0.3786, 0.2346], ["S", "2a", 0, 0.2402, 0.7252], ["S", "2b", 0.5, 0.3097, 0.4454]], "relaxed_in": "r²SCAN", "starting_structure": "a calculated one from the Open Quantum Materials Database"}, "values": {"r²SCAN_gap_without_the_coupling_eV": 0.84, "r²SCAN_gap_with_the_coupling_eV": 0.84, "valence_top_at": "near k = (0.03, 0.5, 0)", "conduction_bottom_at": "zone-boundary point k = (0, 0.5, 0)", "valence_spin_splitting_meV": 6, "conduction_spin_splitting_meV": 0, "conduction_spin_splitting_coefficient_α_eV_Å": 0.23}, "ground_state": {"method": "r²SCAN", "program": "dft", "energy_above_hull_meV_per_atom": 87, "magnetic_order": "none"}, "notes_on_the_results": {"notes": ["Without the coupling, neither edge is a threefold level that lies clear of the other bands, so no split-off energy is given.", "Spins at the valence edge: the band's two branches lie 6.1 meV apart. The edge lies 0.050 Å⁻¹ from the zone-boundary point k = (0, 0.5, 0), where time reversal makes them meet, and 5.5 meV higher than the band there. Near that point they part by 2αk, with α of 0.33 eV Å along [0 1 0] and next to nothing across it. But the edge lies in a direction in which they part far less, so it has been moved by something else, and no linear coefficient describes it.", "Spins at the conduction edge: the band's two branches lie within 1 meV of each other. Near the zone-boundary point k = (0, 0.5, 0) they part by 2αk, with a linear coefficient α of 0.23 eV Å along [0 1 0], 0.15 along [1 0 0], and next to nothing at right angles to both. The spins turn the opposite way to k as k goes round the point, in Dresselhaus's pattern. Their component along any one axis makes up at most 69% of their squared length, with each direction of k weighted by its splitting squared. Rashba's pattern makes up 4% of the spins' squared length, with the same weights.", "The remaining notes are on the crystal's structure and ground state.", "At its size, the gap in r²SCAN is typically 20 to 40% too narrow, by our tests, and can be under half the real one."]}, "run_times": {"this_property": ["r²SCAN+SOC single point with band energies (8 atoms, 100 k-points, with a search for the band edges over many further k-points): 23 s on 16 vCPUs (AMD EPYC)."]}}